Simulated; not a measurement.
{"formula": "CaAg6Zn6", "space_group": "Immm", "property": "Bader charges", "method": {"name": "r²SCAN, with Bader's analysis of the density", "program": "our DFT code", "known_error": "In our tests on over 100 crystals, our DFT code's and VASP's mean charges of an element differed by 0.01 e in the median, and by about 0.3 e at most, in perchlorates, where our DFT code's match a calculation with all the electrons."}, "notes": ["Sites are numbered by element in the order of the structure's list, and are given only where an element's atoms differ by 0.05 e or more.", "A Bader charge is not an oxidation state: in a salt it's usually smaller, and in an alloy it also counts how the atoms share the space.", "Our own script averages the atoms' charges, and gives any maximum of the density on a bond between two like atoms of a non-metal or metalloid to those atoms.", "Electrons between the atoms, as in an electride, count as an atom's unless the density has a maximum there."], "values": {"mean_charges_e": {"Ca": 1.42, "Ag": -0.31, "Zn": 0.07}, "charges_of_unlike_sites_e": {"Ag1": -0.25, "Ag2": -0.41, "Ag3": -0.27}, "mean_basin_volumes_Å3": {"Ca": 13.7, "Ag": 19.5, "Zn": 14.4}}, "structure": {"cell": {"a": 5.136, "b": 9.133, "c": 9.258}, "sites": [["Ca", "2a", 0, 0, 0], ["Ag", "4g", 0, 0.3484, 0], ["Ag", "4h", 0, 0.3014, 0.5], ["Ag", "4i", 0, 0, 0.3482], ["Zn", "4j", 0.5, 0, 0.2292], ["Zn", "8k", 0.25, 0.25, 0.25]], "relaxed_in": "r²SCAN", "starting_structure": "a calculated one from the Open Quantum Materials Database"}, "ground_state": {"method": "r²SCAN", "program": "our DFT code", "energy_above_hull_meV_per_atom": 0, "magnetic_order": "none"}, "run_times": {"this_property": ["Our DFT code, r²SCAN single point with Bader charges (13 atoms, 500 k-points): 20 s on 16 vCPUs (AMD EPYC)."]}}